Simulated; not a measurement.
{"material": "amorphous SiO₂/largely crystalline HfO₂ with an oxide layer of 50% Ca and 50% U", "family": "dipole layers between amorphous silica and largely crystalline hafnia", "design": {"dopant": "U", "codopant": "Ca", "share": 50}, "added_cations_1e14_per_cm2": {"Ca": 3.63, "U": 3.63}, "method": "Learned potentials made this structure. NEP89 quenched the two films, and PET-MAD relaxed them, and then, with every mass set to 25 u, melted the middle of the stack at 5000 K, held it at 3200 K for 4.5 ps, cooled it to 1400 K in 9 ps and then to 100 K, and relaxed it. r²SCAN at 500 eV (PAW, Γ point, dipole correction) then relaxed it for up to 12 steps, towards 0.12 eV/Å. Atoms tagged 0 stayed where the potentials put them, and those tagged 2 moved as one body. The undoped stacks' and crystalline oxides' values were calculated beforehand in the DFT code, with the same PAW files. A threshold shift is the vacuum step of a blank, which is the same stack with a layer of HfO₂, less this stack's.", "check_against_measurements": "This method missed its check: for six elements, differences between mean shifts were 0.32 V off, where 0.25 was allowed and predicting no change gives 0.44. That supports a large change's direction, and not its size. The other quantities are unchecked. No measured shift was compared for Ca. No measured shift was compared for U.", "limits": "There is no silicon channel, gate metal or fixed charge, and the layer was put at the interface by hand. The potentials have no explicit long-range electrostatics. PET-MAD's energies favour large dipoles more than r²SCAN's do, so it probably exaggerates differences between layers. The slab's free faces can set its gap. The melt's height is fixed by an assumed volume for each oxide, which the added thickness mostly repeats.", "note": "This is one small glass. Its step scatters from glass to glass by 0.6 to 1.2 V, depending on the layer, so only the mean of many is a prediction. A state's shares are as the DFT code divides it among the atoms, and another division would give other shares.", "zero_of_the_shifts": "The blank only adds HfO₂ to HfO₂, which should shift nothing, yet its vacuum step lies 0.26 ± 0.05 V from that of the stack with no layer, for an unknown cause. So the zero of these shifts is unsure by about that much, and those from the blank were mostly more negative than the measured ones.", "threshold_shift_of_all_cells_V": {"mean": -0.321, "standard_error": 0.074, "cells": 124, "mean_from_the_stack_with_no_layer": -0.041}, "r2SCAN": {"vacuum_step_hafnia_less_silica_eV": -0.87, "slab_gap_eV": 1.584, "highest_filled_state_shares": {"O": 0.68, "Si": 0.0, "Hf": 0.02, "U": 0.29, "Ca": 0.01}, "lowest_empty_state_shares": {"O": 0.15, "Si": 0.0, "Hf": 0.01, "U": 0.84, "Ca": 0.0}, "threshold_shift_V": -1.058, "largest_force_left_eV_per_angstrom": 0.111, "dopants": {"Ca": {"effective_coordination_number": 4.52, "oxygen_bond_angstrom": 2.342, "share_of_its_oxygens_on_Si": 0.58, "share_of_its_oxygens_on_Hf": 0.26}, "U": {"effective_coordination_number": 4.56, "oxygen_bond_angstrom": 2.013, "share_of_its_oxygens_on_Si": 0.1, "share_of_its_oxygens_on_Hf": 0.62}}, "Si_O_Si_bridges": 45, "oxygens_on_one_Si": 6, "O_O_bonds": 0}, "structure_from_the_learned_potentials": {"cell_angstrom": [10.5, 10.5, 30.0], "elements": "O O O O Si O O Si Si Si O O Si O O O O Si Si O O O O O Si Si O Si O O O O O Si Si Si O Si Si Si Si O O O O O O Si O O O O O O O O O O Si Si Si O O Si O O Si O O O Si O O O O O Hf O O Hf O O O O Hf O O O O O O O Hf O Hf O Hf O O Hf O O Hf Hf Hf Hf O Hf Hf O O Hf O O Hf O O O O O O Hf Hf O Hf O O O O O Hf Hf Hf O O Hf O Hf O O Hf O O O O O O O O O U O O O Ca O O U O Ca O Ca U Ca O U O O", "tags": "101101000001100010010001011001010111111110001101100101011110111010010001211112222122122111112211122211121112211212122121211121121212222212211222111111111111111111111111", "positions_angstrom": [[3.949, 8.275, 10.725], [8.428, 9.501, 7.567], [1.283, 2.737, 9.673], [0.085, 6.594, 12.851], [6.46, 1.243, 6.09], [6.308, 6.048, 13.086], [7.334, 5.438, 5.807], [0.918, 10.482, 6.605], [5.293, 10.36, 8.335], [8.407, 6.592, 6.266], [3.147, 2.494, 6.173], [8.372, 5.889, 14.744], [6.83, 9.963, 10.786], [2.041, 4.934, 6.144], [6.105, 4.55, 8.057], [6.341, 0.931, 7.683], [5.506, 10.413, 9.909], [0.314, 2.493, 8.417], [7.405, 8.448, 8.262], [2.082, 10.172, 10.025], [0.814, 1.424, 7.327], [8.409, 8.034, 5.435], [5.873, 8.886, 7.874], [5.018, 5.257, 10.21], [0.693, 5.272, 7.011], [4.06, 2.077, 11.374], [5.218, 2.317, 12.512], [3.574, 0.929, 6.219], [9.287, 2.164, 8.81], [4.647, 2.656, 9.971], [3.861, 0.274, 7.694], [3.881, 0.423, 11.702], [2.281, 0.068, 5.706], [0.747, 9.502, 9.384], [4.858, 5.941, 13.896], [10.115, 5.384, 11.946], [3.84, 6.586, 12.791], [0.86, 6.52, 9.772], [9.264, 1.213, 10.197], [7.661, 5.18, 13.522], [3.073, 9.643, 11.17], [7.872, 6.982, 7.758], [10.147, 10.115, 5.656], [5.003, 0.852, 5.42], [0.629, 4.204, 20.648], [0.472, 8.058, 9.967], [0.218, 3.897, 7.676], [5.581, 3.129, 13.892], [0.34, 5.985, 18.869], [9.927, 5.966, 6.24], [1.153, 6.205, 8.239], [6.385, 9.426, 12.195], [7.592, 0.254, 5.43], [2.264, 8.72, 12.286], [3.555, 4.084, 8.184], [7.81, 0.765, 10.728], [2.142, 6.3, 10.761], [8.534, 5.042, 12.18], [1.033, 2.785, 11.288], [6.264, 4.364, 6.425], [2.938, 7.316, 11.707], [9.964, 10.348, 9.744], [10.132, 5.656, 10.324], [4.898, 4.13, 9.098], [10.208, 1.804, 11.393], [6.743, 2.852, 5.976], [3.355, 4.049, 6.558], [0.583, 4.091, 12.091], [0.94, 9.397, 7.809], [4.732, 4.597, 5.87], [8.635, 9.6, 5.958], [7.426, 8.627, 9.903], [4.535, 9.518, 22.764], [3.068, 5.89, 18.901], [3.418, 8.019, 17.352], [3.211, 0.854, 14.594], [7.037, 2.479, 20.501], [7.304, 0.771, 24.524], [2.006, 9.516, 22.558], [0.764, 2.518, 24.146], [7.304, 7.774, 24.536], [8.427, 9.501, 19.001], [7.304, 4.267, 24.53], [4.861, 4.272, 24.572], [2.114, 9.58, 17.142], [4.861, 7.766, 24.575], [4.54, 2.52, 22.759], [10.062, 2.525, 14.676], [8.389, 0.735, 20.921], [8.369, 4.315, 20.932], [5.658, 2.462, 18.88], [4.853, 6.602, 15.307], [6.009, 2.518, 24.153], [9.783, 9.517, 22.767], [1.681, 6.014, 20.416], [0.569, 7.792, 20.577], [4.459, 0.722, 19.274], [4.862, 0.77, 24.575], [7.255, 6.027, 22.575], [6.008, 9.518, 24.156], [0.8, 6.016, 15.509], [3.028, 9.68, 19.128], [9.518, 0.723, 19.08], [0.759, 6.018, 24.149], [1.767, 2.506, 20.392], [1.629, 9.494, 20.501], [9.331, 1.018, 17.101], [3.421, 7.768, 23.044], [6.004, 6.019, 24.156], [0.598, 0.78, 20.441], [5.642, 6.126, 18.74], [8.668, 7.77, 23.057], [3.164, 0.887, 20.935], [7.254, 9.52, 22.571], [6.987, 6.103, 20.494], [4.538, 6.02, 22.756], [10.116, 4.272, 24.577], [4.333, 4.138, 17.1], [2.057, 7.771, 24.522], [5.567, 9.482, 18.936], [9.784, 6.022, 22.763], [9.593, 4.321, 19.206], [7.008, 9.467, 20.464], [0.538, 9.404, 18.539], [3.424, 4.269, 23.041], [9.223, 4.189, 17.145], [7.078, 3.716, 13.9], [2.011, 2.521, 22.558], [5.896, 0.746, 20.725], [2.058, 4.265, 24.515], [4.347, 7.82, 19.141], [3.426, 0.768, 23.041], [8.672, 4.27, 23.056], [10.117, 0.77, 24.575], [9.787, 2.522, 22.763], [0.763, 9.516, 24.148], [3.166, 4.199, 20.854], [8.674, 0.77, 23.053], [2.057, 0.766, 24.512], [5.839, 7.755, 20.725], [9.624, 7.725, 18.946], [2.008, 6.025, 22.562], [10.115, 7.766, 24.58], [7.26, 2.524, 22.569], [8.388, 7.735, 20.87], [4.501, 4.338, 14.001], [0.417, 2.673, 18.58], [4.053, 0.446, 17.134], [5.852, 4.298, 20.62], [3.11, 7.729, 20.829], [10.426, 2.598, 16.456], [5.459, 2.05, 15.063], [3.108, 2.444, 18.83], [2.562, 2.538, 11.801], [5.987, 6.968, 11.014], [2.057, 3.489, 15.886], [8.443, 2.499, 19.125], [10.194, 7.4, 14.949], [1.293, 8.667, 15.662], [5.206, 0.096, 13.769], [9.125, 8.696, 14.314], [7.56, 5.937, 16.824], [3.371, 2.051, 16.094], [2.913, 6.051, 16.422], [1.541, 1.036, 16.677], [4.466, 4.238, 19.03], [8.284, 6.007, 18.963], [9.247, 7.502, 16.982]]}, "structure_after_r2SCAN": {"cell_angstrom": [10.5, 10.5, 30.0], "elements": "O O O O Si O O Si Si Si O O Si O O O O Si Si O O O O O Si Si O Si O O O O O Si Si Si O Si Si Si Si O O O O O O Si O O O O O O O O O O Si Si Si O O Si O O Si O O O Si O O O O O Hf O O Hf O O O O Hf O O O O O O O Hf O Hf O Hf O O Hf O O Hf Hf Hf Hf O Hf Hf O O Hf O O Hf O O O O O O Hf Hf O Hf O O O O O Hf Hf Hf O O Hf O Hf O O Hf O O O O O O O O O U O O O Ca O O U O Ca O Ca U Ca O U O O", "tags": "101101000001100010010001011001010111111110001101100101011110111010010001211112222122122111112211122211121112211212122121211121121212222212211222111111111111111111111111", "positions_angstrom": [[3.983, 8.208, 10.724], [8.428, 9.501, 7.567], [1.287, 2.727, 9.672], [0.079, 6.461, 13.001], [6.46, 1.243, 6.09], [6.32, 5.928, 13.147], [7.334, 5.438, 5.807], [0.918, 10.482, 6.605], [5.293, 10.36, 8.335], [8.407, 6.592, 6.266], [3.147, 2.494, 6.173], [8.302, 5.624, 14.878], [6.838, 9.932, 10.78], [2.041, 4.934, 6.144], [6.105, 4.55, 8.057], [6.341, 0.931, 7.683], [5.518, 10.4, 9.908], [0.314, 2.493, 8.417], [7.405, 8.448, 8.262], [2.1, 10.103, 10.018], [0.814, 1.424, 7.327], [8.409, 8.034, 5.435], [5.873, 8.886, 7.874], [5.035, 5.242, 10.224], [0.693, 5.272, 7.011], [4.065, 1.994, 11.342], [5.208, 2.182, 12.5], [3.574, 0.929, 6.219], [9.287, 2.164, 8.81], [4.65, 2.638, 9.966], [3.861, 0.274, 7.694], [3.884, 0.341, 11.694], [2.281, 0.068, 5.706], [0.746, 9.468, 9.385], [4.847, 5.812, 13.915], [10.132, 5.304, 12.021], [3.886, 6.565, 12.823], [0.858, 6.485, 9.794], [9.265, 1.197, 10.189], [7.638, 5.001, 13.584], [3.082, 9.563, 11.16], [7.872, 6.982, 7.758], [10.147, 10.115, 5.656], [5.003, 0.852, 5.42], [0.422, 3.876, 20.857], [0.454, 8.024, 9.963], [0.218, 3.897, 7.676], [5.488, 3.006, 13.887], [0.15, 5.663, 19.082], [9.927, 5.966, 6.24], [1.153, 6.205, 8.239], [6.391, 9.35, 12.173], [7.592, 0.254, 5.43], [2.28, 8.644, 12.275], [3.555, 4.084, 8.184], [7.816, 0.733, 10.723], [2.156, 6.257, 10.766], [8.56, 4.909, 12.268], [1.048, 2.734, 11.288], [6.264, 4.364, 6.425], [2.978, 7.252, 11.711], [9.983, 10.341, 9.742], [10.144, 5.632, 10.402], [4.898, 4.13, 9.098], [10.206, 1.785, 11.389], [6.743, 2.852, 5.976], [3.355, 4.049, 6.558], [0.636, 4.034, 12.119], [0.94, 9.397, 7.809], [4.732, 4.597, 5.87], [8.635, 9.6, 5.958], [7.44, 8.607, 9.898], [4.317, 9.19, 22.963], [2.875, 5.587, 19.086], [3.36, 7.727, 17.534], [3.221, 0.434, 14.761], [6.861, 2.147, 20.695], [7.086, 0.444, 24.723], [1.788, 9.189, 22.757], [0.546, 2.191, 24.345], [7.086, 7.446, 24.734], [8.251, 9.177, 19.181], [7.085, 3.939, 24.729], [4.642, 3.945, 24.771], [2.012, 9.267, 17.341], [4.642, 7.439, 24.774], [4.321, 2.193, 22.958], [9.804, 2.303, 14.909], [8.192, 0.395, 21.107], [8.155, 3.997, 21.113], [5.492, 2.14, 19.083], [4.828, 6.344, 15.383], [5.791, 2.191, 24.352], [9.564, 9.19, 22.966], [1.487, 5.698, 20.618], [0.374, 7.483, 20.776], [4.29, 0.412, 19.506], [4.644, 0.443, 24.774], [7.037, 5.699, 22.774], [5.789, 9.19, 24.355], [0.687, 5.667, 15.738], [2.878, 9.346, 19.335], [9.337, 0.378, 19.227], [0.54, 5.691, 24.348], [1.569, 2.193, 20.59], [1.448, 9.176, 20.69], [9.267, 0.736, 17.265], [3.203, 7.441, 23.243], [5.785, 5.692, 24.355], [0.407, 0.476, 20.572], [5.451, 5.788, 18.948], [8.45, 7.443, 23.256], [2.949, 0.557, 21.132], [7.035, 9.192, 22.77], [6.799, 5.78, 20.687], [4.32, 5.693, 22.955], [9.898, 3.945, 24.776], [4.135, 3.845, 17.283], [1.839, 7.444, 24.721], [5.402, 9.174, 19.161], [9.566, 5.694, 22.962], [9.396, 4.013, 19.398], [6.835, 9.147, 20.666], [0.396, 9.07, 18.713], [3.206, 3.942, 23.24], [9.011, 3.878, 17.339], [7.005, 3.543, 13.901], [1.792, 2.194, 22.757], [5.7, 0.432, 20.952], [1.839, 3.938, 24.714], [4.178, 7.507, 19.366], [3.208, 0.441, 23.24], [8.454, 3.943, 23.255], [9.899, 0.442, 24.774], [9.568, 2.195, 22.962], [0.544, 9.189, 24.347], [2.962, 3.897, 21.038], [8.456, 0.442, 23.252], [1.839, 0.439, 24.711], [5.644, 7.427, 20.929], [9.447, 7.401, 19.126], [1.79, 5.698, 22.761], [9.897, 7.439, 24.778], [7.041, 2.197, 22.768], [8.187, 7.411, 21.06], [4.432, 4.231, 13.893], [0.299, 2.461, 18.711], [3.953, 0.151, 17.351], [5.642, 3.974, 20.813], [2.902, 7.407, 21.031], [10.308, 2.371, 16.634], [5.289, 1.951, 15.069], [2.942, 2.129, 19.047], [2.569, 2.438, 11.79], [6.054, 6.924, 11.081], [2.002, 3.072, 15.832], [8.296, 2.16, 19.336], [10.124, 7.091, 15.158], [1.277, 8.312, 15.865], [5.184, -0.016, 13.748], [9.112, 8.438, 14.558], [7.416, 5.628, 16.96], [3.284, 1.694, 16.237], [2.862, 5.823, 16.51], [1.47, 0.734, 16.835], [4.267, 3.929, 19.227], [8.091, 5.693, 19.139], [9.104, 7.175, 17.174]]}, "run_times": ["melt and quench of 2 cells with the learned potential PET-MAD, 64 runs (168 atoms): 3,967 to 7,503 s each on 4 vCPUs (AMD EPYC).", "r²SCAN relaxation, 128 runs (168 atoms): 435 to 2,648 s each on 16 vCPUs (AMD EPYC, Intel Xeon).", "HSE06 single point, 4 runs (168 atoms): 721 to 2,052 s each on 16 vCPUs (AMD EPYC, Intel Xeon)."]}